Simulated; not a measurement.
{"formula": "LaMg2Au2Ge2", "space_group": "R-3m", "property": "plasma frequency and Fermi velocity", "method": {"name": "r²SCAN", "program": "The DFT code and BoltzTraP2 26.3.1", "known_error": "In our tests on 28 metals, its plasma frequencies missed the measured ones by 13% in the median and were mostly too high, most of all in the magnets Fe and FeSn, at 1.7 and 2.6 times the measured."}, "notes": ["BoltzTraP2 interpolated the bands from 169 irreducible k-points. The sums over the Fermi surface are at 300 K, without spin–orbit coupling. The plasma frequency is Drude's, unscreened. All electrons are taken to have one mean free path λ, which isn't calculated. Correlations that make electrons heavier are left out."], "values": {"plasma_frequency_eV": 4.02, "rms_fermi_velocity_1e5_m_per_s": 7.68, "resistivity_times_mean_free_path_1e-16_ohm_m2": 24.8, "lowest_plasma_frequency_eV": 3.82, "highest_plasma_frequency_eV": 4.39, "resistivity_times_mean_free_path_along_best_axis_1e-16_ohm_m2": 21.1, "resistivity_times_mean_free_path_along_worst_axis_1e-16_ohm_m2": 27.2}, "structure": {"cell": {"a": 4.443, "c": 24.901}, "sites": [["La", "3a", 0, 0, 0], ["Mg", "6c", 0, 0, 0.139], ["Au", "6c", 0, 0, 0.4355], ["Ge", "6c", 0, 0, 0.2587]], "relaxed_in": "r²SCAN", "starting_structure": "a calculated one from the Alexandria database"}, "ground_state": {"method": "r²SCAN", "program": "dft", "energy_above_hull_meV_per_atom": 47, "magnetic_order": "none"}, "notes_on_the_results": {"notes": ["The plasma frequency is 3.82 eV in the ab plane and 4.39 along c, with a root mean square of 4.02. On their own k-mesh, these sums have 0.21 states per eV and atom at the Fermi level.", "The resistivity times λ is 27.2 × 10⁻¹⁶ Ω m² in the ab plane and 21.1 along c, with a harmonic mean of 24.8."]}, "run_times": {"this_property": ["r²SCAN single point with band energies, 2 runs (7 atoms, 392 k-points): 15 s (bands at 66 k-points) and 27 s (bands at 169 k-points) on 4 vCPUs (AMD EPYC).", "r²SCAN single point with band energies (7 atoms, 392 k-points, bands at 320 k-points): 13 s on 16 vCPUs (AMD EPYC).", "BoltzTraP2, band interpolation and Boltzmann transport, 2 runs (7 atoms, 5 bands): 12 s (66 irreducible k-points) and 12 s (169 irreducible k-points) on 4 vCPUs (AMD EPYC).", "Together these used 7.9 vCPU-minutes."]}}